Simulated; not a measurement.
{"formula": "Rb2NaTmCl6", "space_group": "Fm-3m", "property": "refractive index and optical absorption", "method": {"name": "r²SCAN+rVV10 by independent particles, moved to HSE06's gap, without excitons, local fields, phonons or spin–orbit coupling", "program": "our DFT code"}, "notes": ["The 4f electrons of Tm are held in the core, so every transition from or to them is missing, and the real crystal can absorb light below these onsets.", "The onsets rest on HSE06's gap, which is too narrow in such halides, and leave out excitons, which lower a real edge and so take back part of that error. In our tests on five, that gap lay from 1.5 eV under the measured edge of absorption to 0.3 above it.", "The remaining notes are on the crystal's structure and ground state.", "A real form can lie above another if it is made at high pressure or temperature. DFT can also misrank two forms, as r²SCAN puts rutile above anatase, and hcp Co above bcc.", "Tm is calculated as trivalent, with its 4f electrons held in the core, so their moment and levels are left out. Its PAW file is pslibrary's, regenerated with an added f projector that was set by agreement with VASP.", "The gap in r²SCAN+rVV10 is usually too narrow, but the 4f levels that are left out, above all Pr's and Tb's, can really lie inside a wide gap, and make the real one narrower still."], "structure": {"cell": {"a": 10.459}, "sites": [["Rb", "8c", 0.25, 0.25, 0.25], ["Na", "4a", 0, 0, 0], ["Tm", "4b", 0.5, 0.5, 0.5], ["Cl", "24e", 0.2546, 0, 0]], "relaxed_in": "r²SCAN+rVV10", "starting_structure": "a measured one from the Crystallography Open Database"}, "values": {"refractive_index_at_long_wavelengths": 1.65, "electronic_permittivity": 2.73, "refractive_index_at_589_nm": 1.67, "abbe_number": 44, "onset_of_direct_absorption_at_1_per_μm_eV": 6.8, "onset_above_band_gap_eV": 0.24, "onset_of_direct_absorption_at_10_per_μm_eV": 6.94, "direct_absorption_at_589_nm_per_μm": 0, "efficiency_of_an_ideal_solar_cell_0.5_μm_thick_by_direct_absorption_percent": 0.0}, "ground_state": {"method": "r²SCAN+rVV10", "program": "our DFT code", "energy_above_hull_meV_per_atom": 11, "magnetic_order_without_4f_moments": "none"}, "notes_on_the_results": {"notes": ["Every transition is moved up by 0.70 eV, which makes the least direct gap 6.56 eV, as in HSE06. That is also its band gap.", "The transition across r²SCAN+rVV10's least direct gap, at Γ, is forbidden or nearly so: its Kane energy 2|p|²/m is under 0.01 eV. The first transition at that point whose mean Kane energy is 1 eV or more lies 0.30 eV higher.", "Up to 14 eV, the mean ε₂, smoothed, has peaks of 4.8 at 7.3 eV and 4.6 at 10.2 eV.", "The remaining notes are on the crystal's structure and ground state.", "The crystal's relaxation began in space group I4/mmm with 10 atoms in the primitive cell, and ended within 0.03 Å of the higher symmetry of space group Fm-3m.", "The crystal lies 11 meV per atom above another structure of this formula, one from Alexandria in space group P2_1/c."], "on_the_method": {"known_error": "We have no test with 4f electrons held in the core, and in our tests on 54 other crystals with direct gaps over 1.2 eV, it missed the refractive index measured below the gap by 3% on average."}}, "run_times": {"this_property": ["Our DFT code, HSE06 single point with band energies (10 atoms, 16 k-points, bands at 2 k-points): 13 s on 16 vCPUs (AMD EPYC).", "Our DFT code, r²SCAN+rVV10 single point with independent-particle optics, 2 runs (10 atoms, 4×4×4 k-mesh): 11 s (1 k-point for the optics, 37 empty bands) and 31 s (61 empty bands) on 4 vCPUs (AMD EPYC).", "Together these used 6.3 vCPU-minutes."]}}